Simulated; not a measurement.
{"formula": "BaGeTeO6", "space_group": "P312", "property": "point defect", "of": {"defect": "F on O's site"}, "method": {"name": "r²SCAN supercell at one k-point, searched from several starting structures in PBEsol, corrected for its size, and set against HSE06's band edges", "program": "VASP 6.6.1, with our DFT code for the band edges and the permittivity, and pydefect 0.10.1 for the correction"}, "notes": ["Charges from +1 to −1 were calculated, in a supercell of 72 atoms whose images lie 10.2 Å apart. There, at one mean-value k-point, away from Γ, VASP relaxed eleven defect structures with PBEsol, and then, with r²SCAN, the best at each charge that the defect held. A relaxation stops, often at its first step in the second functional, once it is predicted to gain under 4 meV more in the first or 8 meV in the second, and that gain is counted. One that runs out of steps may have up to 50 meV left. The size correction (after Kumagai and Oba) uses a static permittivity of 7.8 to 10.6 by axis.", "The remaining notes are on the crystal's structure and ground state.", "The gap in r²SCAN is typically 20 to 30% too narrow, by our tests."], "caution": "Some of these results are doubtful; see the notes after them.", "structure": {"cell": {"a": 5.11, "c": 5.848}, "sites": [["Ba", "1a", 0, 0, 0], ["Ge", "1d", "1/3", "2/3", 0.5], ["Te", "1f", "2/3", "1/3", 0.5], ["O", "6l", 0.0039, 0.3885, 0.6856]], "relaxed_in": "r²SCAN", "starting_structure": "a calculated one, made by putting other elements into a structure from the Materials Project or the Crystallography Open Database and relaxing it with the learned potential PET-OMat"}, "values": {"host_band_gap_eV": 5.03, "stable_charges": [1, -1], "further_charges_may_be_stable": true, "transition_levels": [{"charges": "+1/-1", "above_valence_band_eV": 3.76, "below_conduction_band_eV": 1.26}], "formation_energy_with_fermi_level_at_valence_band_top_eV": {"+1": -1.99, "0": 1.82, "-1": 5.53}, "formation_energy_with_fermi_level_in_mid_gap_eV": 0.52, "growth_for_these_energies": {"favours_the_defect": "most", "chemical_potentials_from_elements_at_0_K_eV": {"F": -2.9, "O": -1.1}, "in_equilibrium_with": ["solid GeO₂ from the Materials Project", "solid BaF₂ from the Materials Project", "solid Ge(TeO₃)₂ from the Materials Project"]}, "capture_of_a_carrier": {"charge_before": -1, "captures": "hole", "zero_phonon_line_eV": 3.71, "relaxation_energy_eV": 1.4, "mean_phonon_energy_meV": 52, "huang_rhys_factor": 27.1, "classical_barrier_to_nonradiative_capture_eV": 0.95, "emission_peak_if_radiative_eV": 2.31, "emission_width_at_300_K_eV": 0.73}}, "ground_state": {"method": "r²SCAN", "program": "our DFT code", "energy_above_hull_meV_per_atom": 0, "magnetic_order": "none"}, "notes_on_the_results": {"notes": ["Aligned by the mean electrostatic potential, HSE06's valence-band top lies 0.80 eV below r²SCAN's, and its conduction-band bottom 0.33 eV above r²SCAN's, whose gap is 3.89 eV with the supercell's settings. These values leave out spin–orbit coupling, which hardly changes the ground state's gap. Unless it is said below, a deep level stays put while those edges move, so its depth changes by that edge's shift.", "The level (+1/−1) takes more than one electron at once, but there the charge 0 lies 0.05 eV higher, so near that a negative U isn't shown.", "At a charge of +1, it has 1 Te at 2.08 Å, 1 Ge at 2.16 Å, 1 O at 2.45 Å and 1 Ba at 2.74 Å, where O had 1 Ge at 1.91 Å, 1 Te at 1.93 Å, 1 O at 2.46 Å and 1 Ba at 2.70 Å. At a charge of −1, it has 1 Ge at 1.92 Å and 1 Ba at 2.56 Å, where O had 1 Ge at 1.91 Å, 1 Te at 1.93 Å and 1 Ba at 2.70 Å (of which 1 Te is now 2.64 Å away), and lies 0.8 Å off the site.", "At a charge of −1 the defect can capture a hole from the valence-band top, which frees 3.71 eV. The atoms then move, by 5.7 amu^½ Å in mass-weighted distance, and give 1.40 eV to phonons, so the emission peaks at 2.31 eV. Of that relaxation, 0.39 eV is the correction for the cell's size, mostly for the ions' polarisation beyond it. The motion and its forces are only those within the cell. By the forces that set off that motion, the phonons' mean energy is 52 meV, and so the Huang–Rhys factor is 27. That makes the band 0.64 eV wide at half its height in the cold, and 0.73 eV at 300 K. The two states' parabolas cross 0.95 eV up, which is the classical barrier to capture without light. Any error in HSE06's gap passes into these energies. This capture is at the level (0/−1), 3.71 eV above the valence-band top and 1.31 eV below the conduction-band bottom. That isn't among the levels above, since the state at a charge of 0 misses being stable by 0.05 eV where it comes nearest. In that state, with one unpaired electron and 88% of the atoms' spin on one Te and four O, it has 1 Ge at 1.96 Å, 1 Te at 2.45 Å and 1 Ba at 2.63 Å, where O had 1 Ge at 1.91 Å, 1 Te at 1.93 Å and 1 Ba at 2.70 Å, and lies 0.4 Å off the site. Stiff modes rule the phonons' mean energy, so the Huang–Rhys factor is a lower bound. The hole is taken from its band's edge, though by this method it first traps itself in this crystal, by 0.95 eV, which would lower the zero-phonon line by as much. In our tests in GaN, this method's emission peaks were 0.15 to 0.9 eV too low.", "F₂ and O₂ are taken as no richer than at 1000 K and 1 bar, and all else is at 0 K. With the Fermi level less than 1.99 eV above the valence-band top its energy is below zero, so it would form until it had pushed the Fermi level back.", "Only the nearest neighbours are listed, so longer bonds may be left out. HSE06 often makes so wide a gap too narrow, by a few tenths of an eV or, in the widest, by over 2 eV, so levels may lie further from one edge or both than is given, and one just inside the true gap may be missed. The edges' error also passes into the formation energies of charged states, and of those with a shallow or localised carrier.", "Another form of this crystal is 3 meV per atom lower, so this one may be unstable to a distortion that this supercell can't hold."], "on_the_method": {"known_error": "Twenty donors' levels were 0.15 eV from measured ones on average, but the seven deeper than 0.1 eV were 0.4 off and the worst 1.4; formation energies were 0.5 eV off for Schottky and Frenkel pairs, nearly all in halides, and a like calculation of neutral oxygen vacancies was 0.8 eV off."}}, "run_times": {"this_property": ["Our DFT code, r²SCAN single point (9 atoms, 81 k-points): 8 s on 4 vCPUs (Intel Xeon).", "Our DFT code, HSE06 single point with band energies (9 atoms, 4×4×4 k-mesh, bands at 1 k-point): 23 s on 16 vCPUs (AMD EPYC).", "Our DFT code, r²SCAN single point with band energies (9 atoms, 180 k-points, bands at 4 k-points): 15 s on 4 vCPUs (AMD EPYC).", "Our DFT code, r²SCAN DFPT Γ-point phonons, permittivity and Born charges with their ground state (9 atoms, 81 k-points, further k-points of its own for the field's response): 20 s on 16 vCPUs (AMD EPYC).", "pydefect, finite-size charge corrections, 11 runs: 2 to 3 s each on 4 vCPUs (AMD EPYC), summing to 24 s.", "Its runs, timed or not, include those on the perfect crystal, and any on an element, but not those behind its hull of competing phases."]}}